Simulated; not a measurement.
{"formula": "RbTlO", "space_group": "C2/m", "property": "electric field gradients and quadrupole couplings", "method": {"name": "r²SCAN+rVV10", "program": "dft", "known_error": "In our tests on 74 crystals, 83 quadrupole couplings of various elements lay typically 10% from the measured ones, and within 25% four times in five, though small ones can be far off."}, "notes": ["The gradients are for atoms at rest. Vzz is the tensor's principal value of largest size. A coupling is the size of eQVzz/h, for the isotope's tabulated quadrupole moment Q (Stone, IAEA, INDC(NDS)-0833, 2021).", "Spin–orbit coupling is left out, which can move the gradients at and beside Tl. In our tests it moved some heavy elements' by next to nothing, and Bi's in Bi₂Se₃ by over half.", "We haven't compared a gradient at Tl with measurement, so the known error doesn't cover it.", "The remaining notes are on the crystal's structure and ground state.", "The gap in r²SCAN+rVV10 is typically 20 to 30% too narrow, by our tests."], "caution": "Some of these results are doubtful; see the notes after them.", "values": {"sites": {"Rb": {"Vzz_1e21_V_per_m2": 2.86, "asymmetry": 0.83, "Vzz_axis": "along b", "isotope": "87Rb", "quadrupole_coupling_size_MHz": 9.23, "highest_NQR_line_MHz": 5.12}, "Tl": {"Vzz_1e21_V_per_m2": -33.0, "asymmetry": 0.27}, "O": {"Vzz_1e21_V_per_m2": -2.05, "asymmetry": 0.11, "isotope": "17O", "quadrupole_coupling_size_MHz": 1.27, "highest_NQR_line_MHz": 0.38}}}, "structure": {"cell": {"a": 13.405, "b": 3.645, "c": 6.361, "beta": 106.72}, "sites": [["Rb", "4i", 0.1239, 0, 0.3442], ["Tl", "4i", 0.3579, 0, 0.1476], ["O", "4i", 0.2489, 0, 0.7896]], "relaxed_in": "r²SCAN+rVV10", "starting_structure": "a calculated one from the Materials Project"}, "ground_state": {"method": "r²SCAN+rVV10", "program": "dft", "energy_above_hull_meV_per_atom": 0, "magnetic_order": "none"}, "notes_on_the_results": {"notes": ["Where the asymmetry is near 1, Vzz's sign and axis say little."]}, "run_times": {"this_property": ["r²SCAN+rVV10 single point with electric field gradients (6 atoms, 240 k-points): 24 s on 4 vCPUs (Intel Xeon)."]}}